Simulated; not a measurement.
{"material": "TiAl₂ on 4H-SiC(000-1)", "family": "contacts to silicon carbide", "design": {"semiconductor": "4H-SiC", "face": "(000-1)", "contact": "TiAl2"}, "name": "TiAl₂ on 4H-SiC(000-1)", "semiconductor": "4H-SiC", "semiconductor_face": "(000-1)", "contact": "TiAl2", "contact_structure": "relaxed from COD 1528043", "contact_space_group": "Cmmm", "spin": "none, so any magnetic order is left out", "terminating_element": null, "segregated_element": null, "method": "Periodic cells of alternating semiconductor and contact, each with two interfaces and its own orientation of the contact, which takes the strain. The learned potential PET-MAD chose each cell's endings and arrangement. Our DFT code then relaxed all but the semiconductor's middle in r²SCAN (PAW, 480 eV). A barrier joins r²SCAN's Fermi level to the bulk's HSE06 band edges through the electrostatic potential in that middle, with spin–orbit coupling in the valence edge. It is the named face's, and the interface energy is the mean of that face's and the opposite one's. The interface energy is against the bulk semiconductor and the strained contact, whose strain energy is the learned potential's, at the chemical potentials given, which are in the middle of any range that is left free, and against the pure element for any added atoms. That with no reservoir has each cell at the potentials that favour it least, of those that the two crystals allow. A relaxation has settled once its forces are under 0.12 eV/Å and the next step promises under 0.03 eV, or once they are under 0.35 eV/Å and two steps have gained under 0.03 eV.", "check_against_measurements": {"summary": "This method failed its comparison with measurements on such contacts. Against 8 published barriers of cleanly laid or reacted contacts on bare 6H-SiC, it was 0.39 eV off (root mean square), and 0.18 eV too high on average. Seven more, on oxygen-covered 3C-SiC, were 0.71 eV too low. Over all 15, the difference between two contacts was 0.51 eV off, which is worse than the 0.41 eV of predicting none, and had the right sign in only 12 of 23 pairs that differ by 0.2 eV or more. Most compounds, and interface energies, are unchecked. The calculated gaps are 0.11 to 0.14 eV under the measured ones in Hara's thesis (Kyoto University). So these values are this method's, and aren't known to be a real contact's.", "properties": {}}, "notes": ["on this polar face the barrier is rough, as the potential's slope in the semiconductor's middle is followed in a straight line to the face", "every interface is clean and at 0 K; the search lets the outer 3 to 4 Å of each crystal mix, which for a reactive metal can take up most or all of the contact, as that may be only 11 Å thick", "the search is short and can miss the lowest arrangement, and the barriers have no image lowering or band bending", "the k-mesh is shifted to leave out the zone's centre, so states at a band's very edge aren't sampled; a negative barrier means that the Fermi level lies in the band, and its size is rough", "VASP supplied the band edges' small steps from the k-mesh to the true extrema, and the spin–orbit shift", "the search could add or remove outer atoms, so the element that meets the contact needn't be the one that usually ends this face"], "electron_barrier_eV": 1.78, "hole_barrier_eV": 1.36, "hse06_band_gap_eV": 3.14, "interface_energy_J_per_m2": 1.57, "interface_energy_with_no_reservoir_J_per_m2": 1.89, "values_are": "means over the cells", "cells_without_a_result": 0, "barrier_standard_error_eV": 0.63, "barrier_standard_error_is": "from these cells' scatter", "chemical_potentials_against_the_elements_eV": {"Si": -0.36, "C": -0.36, "Ti": -0.71, "Al": -0.36}, "cells": [{"contact_face": "(010)", "contact_strains_percent": [-0.7, -4.9], "area_angstrom2": 73.7, "formula": "C76Al50Si72Ti30", "electron_barrier_eV": 1.15, "hole_barrier_eV": 1.99, "interface_energy_J_per_m2": 1.63, "rough_electron_barrier_at_the_opposite_face_eV": 1.27, "k_mesh": [6, 2, 1], "largest_force_eV_per_angstrom": 0.062, "relaxation_settled": true, "thickest_mixed_layer_angstrom": 0.8, "contact_atoms": 80, "contact_atoms_over_3.6_angstrom_from_the_semiconductors": 55, "structure_from_the_learned_potential": {"lattice_angstrom": [[4.614, 2.664, 0.0], [-9.227, 10.655, 0.0], [0.741, -2.801, 36.985]], "species": ["Ti", "Ti", "Al", "Ti", "Al", "Ti", "Ti", "Al", "Al", "Al", "C", "Al", "Al", "Al", "Al", "Ti", "Al", "Ti", "Ti", "Ti", "Ti", "C", "C", "C", "Si", "Si", "Si", "Si", "Si", "Si", "Si", "Si", "Si", "C", "C", "C", "C", "C", "C", "C", "C", "C", "Si", "Si", "Si", "Si", "Si", "Si", "Si", "Si", "Si", "C", "C", "C", "C", "C", "C", "C", "C", "C", "Si", "Si", "Si", "Si", "Si", "Si", "Si", "Si", "Si", "C", "C", "C", "C", "C", "C", "C", "C", "C", "Si", "Si", "Si", "Si", "Si", "Si", "Si", "Si", "Si", "C", "C", "C", "C", "C", "C", "C", "C", "C", "Si", "Si", "Si", "Si", "Si", "Si", "Si", "Si", "Si", "C", "C", "C", "C", "C", "C", "C", "C", "C", "Si", "Si", "Si", "Si", "Si", "Si", "Si", "Si", "Si", "C", "C", "C", "C", "C", "C", "C", "C", "C", "Si", "Si", "Si", "Si", "Si", "Si", "Si", "Si", "Si", "C", "C", "C", "C", "C", "C", "C", "C", "C", "Si", "Si", "Si", "Si", "Si", "Si", "Si", "Si", "Si", "C", "C", "C", "C", "C", "C", "C", "C", "C", "Ti", "Ti", "Ti", "Ti", "Ti", "Al", "Al", "Al", "Al", "Al", "Al", "Al", "Al", "Al", "Al", "Ti", "Ti", "Ti", "Ti", "Ti", "Al", "Al", "Al", "Al", "Al", "Al", "Al", "Al", "Al", "Al", "Ti", "Ti", "Ti", "Ti", "Ti", "Al", "Al", "Al", "Al", "Al", "Al", "Al", "Al", "Al", "Al", "Ti", "Ti", "Ti", "Ti", "Ti", "Al", "Al", "Al", "Al", "Al", "Al", "Al", "Al", "Al", "Al"], "cartesian_positions_angstrom": [[-5.107, 7.396, -12.818], [2.257, 5.214, -12.657], [-2.789, 8.702, -12.667], [-4.143, 11.092, -12.703], [-6.503, 9.835, -12.56], [-1.436, 6.271, -12.573], [1.414, 1.553, -12.521], [-3.732, 4.917, -12.401], [3.739, 2.861, -12.322], [-0.055, 3.876, -12.313], [-5.006, 7.358, -10.816], [-4.609, 9.311, -10.636], [-1.078, 8.217, -10.483], [1.883, 3.645, -10.465], [-8.232, 10.161, -10.402], [-6.877, 7.917, -10.498], [-1.959, 4.141, -10.395], [0.132, 5.89, -10.208], [-6.107, 11.789, -10.025], [-3.257, 6.776, -10.05], [-0.131, 1.847, -10.0], [-0.03, 3.873, -9.708], [-2.898, 8.82, -9.684], [-6.327, 9.689, -9.62], [3.02, 3.55, -7.946], [1.479, 0.874, -7.926], [-0.018, 3.655, -7.858], [-1.499, 6.19, -7.894], [-3.038, 8.91, -7.86], [-4.563, 11.55, -7.9], [-3.063, 3.554, -7.891], [-6.16, 9.022, -7.855], [-4.614, 6.177, -7.861], [-0.039, 1.819, -7.354], [-6.166, 12.413, -7.347], [-3.049, 7.105, -7.303], [-6.124, 7.17, -7.284], [0.011, 7.088, -7.209], [1.541, 4.442, -7.22], [-4.575, 9.785, -7.226], [-1.56, 4.447, -7.203], [-7.722, 9.807, -7.184], [-0.013, 1.784, -5.392], [-7.702, 9.78, -5.324], [-6.154, 12.42, -5.388], [-6.137, 7.126, -5.363], [-4.599, 9.774, -5.341], [0.003, 7.095, -5.329], [-3.066, 7.097, -5.366], [1.543, 4.439, -5.341], [-1.548, 4.44, -5.329], [1.529, 0.908, -4.741], [-6.148, 8.892, -4.72], [-4.623, 11.545, -4.719], [-4.608, 6.222, -4.733], [-3.059, 8.878, -4.739], [-3.078, 3.546, -4.704], [-1.541, 6.215, -4.716], [3.084, 3.541, -4.749], [-0.003, 3.548, -4.731], [1.538, 0.888, -2.832], [-6.152, 8.879, -2.832], [-4.614, 11.543, -2.832], [-4.614, 6.215, -2.832], [-3.076, 8.879, -2.832], [-3.076, 3.552, -2.832], [-1.538, 6.215, -2.832], [3.076, 3.552, -2.832], [0.0, 3.552, -2.832], [-6.152, 10.655, -2.209], [-4.614, 7.991, -2.209], [-3.076, 10.655, -2.209], [-3.076, 5.327, -2.209], [-1.538, 7.991, -2.209], [-1.538, 2.664, -2.209], [0.0, 5.327, -2.209], [0.0, 0.0, -2.209], [1.538, 2.664, -2.209], [-6.152, 10.655, -0.315], [-4.614, 7.991, -0.315], [-3.076, 10.655, -0.315], [-3.076, 5.327, -0.315], [-1.538, 7.991, -0.315], [-1.538, 2.664, -0.315], [0.0, 5.327, -0.315], [0.0, 0.0, -0.315], [1.538, 2.664, -0.315], [1.538, 0.888, 0.315], [-6.152, 8.879, 0.315], [-4.614, 11.543, 0.315], [-4.614, 6.215, 0.315], [-3.076, 8.879, 0.315], [-3.076, 3.552, 0.315], [-1.538, 6.215, 0.315], [3.076, 3.552, 0.315], [0.0, 3.552, 0.315], [1.538, 0.888, 2.203], [-6.152, 8.879, 2.203], [-4.614, 11.543, 2.203], [-4.614, 6.215, 2.203], [-3.076, 8.879, 2.203], [-3.076, 3.552, 2.203], [-1.538, 6.215, 2.203], [3.076, 3.552, 2.203], [0.0, 3.552, 2.203], [0.0, 1.776, 2.826], [-7.69, 9.767, 2.826], [-6.152, 12.431, 2.826], [-6.152, 7.103, 2.826], [-4.614, 9.767, 2.826], [0.0, 7.103, 2.826], [-3.076, 7.103, 2.826], [1.538, 4.44, 2.826], [-1.538, 4.44, 2.826], [-0.001, 1.771, 4.721], [-7.69, 9.765, 4.723], [-6.154, 12.43, 4.723], [-6.15, 7.104, 4.72], [-4.616, 9.768, 4.721], [0.001, 7.104, 4.716], [-3.076, 7.105, 4.714], [1.54, 4.439, 4.72], [-1.537, 4.437, 4.714], [1.537, 0.883, 5.364], [-6.152, 8.88, 5.365], [-4.617, 11.544, 5.363], [-4.61, 6.217, 5.352], [-3.078, 8.882, 5.349], [-3.074, 3.552, 5.351], [-1.54, 6.214, 5.34], [3.076, 3.549, 5.366], [0.0, 3.546, 5.348], [-1.542, 6.212, 7.214], [-0.007, 3.545, 7.226], [-3.077, 8.875, 7.226], [-4.617, 11.544, 7.245], [-7.689, 11.536, 7.246], [-3.075, 3.551, 7.234], [-4.61, 6.213, 7.235], [-6.15, 8.876, 7.252], [3.072, 3.55, 7.253], [-0.005, 5.324, 7.823], [-1.536, 7.986, 7.833], [-3.084, 10.653, 7.862], [1.529, 2.653, 7.866], [-3.073, 5.325, 7.868], [-1.541, 2.663, 7.874], [-4.609, 7.987, 7.873], [-6.15, 10.655, 7.894], [0.002, -0.002, 7.893], [-0.016, 5.328, 9.698], [-1.53, 7.98, 9.714], [-3.074, 10.639, 9.745], [1.52, 2.661, 9.754], [-4.558, 7.99, 9.766], [-3.038, 5.343, 9.764], [-1.526, 2.694, 9.77], [0.016, 0.046, 9.788], [-6.104, 10.64, 9.79], [1.501, 6.204, 10.392], [-1.494, 6.236, 10.389], [-6.14, 8.844, 10.398], [0.018, 3.593, 10.399], [-3.013, 8.886, 10.392], [3.049, 3.569, 10.395], [-4.619, 6.193, 10.4], [-4.582, 11.57, 10.473], [-7.643, 11.549, 10.475], [0.22, 7.192, 11.964], [1.646, 4.585, 11.977], [-5.864, 7.224, 11.994], [-7.445, 9.622, 12.027], [3.149, 2.073, 12.028], [-0.719, 3.51, 12.357], [-2.04, 5.928, 12.363], [-3.342, 8.316, 12.363], [-4.829, 10.528, 12.408], [0.656, 1.234, 12.418], [-0.119, 5.39, 14.082], [-3.969, 6.412, 14.095], [-2.921, 10.257, 14.147], [-1.233, 1.586, 14.165], [-6.683, 11.198, 14.22], [-2.515, 4.043, 14.303], [-1.59, 7.787, 14.31], [1.164, 2.942, 14.366], [-4.394, 12.572, 14.372], [-5.259, 8.809, 14.38], [-5.732, 6.97, 16.277], [-2.047, 5.901, 16.226], [0.704, 1.103, 16.297], [-4.824, 10.691, 16.285], [1.624, 4.834, 16.274], [-7.137, 9.364, 16.294], [-3.421, 8.304, 16.247], [-0.686, 3.507, 16.236], [3.011, 2.435, 16.298], [0.258, 7.234, 16.236], [-5.266, 8.84, 18.187], [-1.586, 7.761, 18.16], [1.156, 2.967, 18.191], [-4.366, 12.559, 18.204], [-2.513, 4.037, 18.169], [-2.968, 10.178, 18.378], [-3.893, 6.434, 18.348], [-1.142, 1.627, 18.385], [-6.674, 11.23, 18.403], [-0.207, 5.365, 18.356], [-5.743, 6.986, 20.263], [-2.047, 5.898, 20.258], [0.711, 1.096, 20.315], [-4.821, 10.714, 20.308], [1.635, 4.811, 20.285], [-7.127, 9.38, 20.512], [-3.446, 8.326, 20.44], [-0.668, 3.474, 20.474], [3.02, 2.427, 20.515], [0.266, 7.225, 20.443], [-2.972, 10.191, 22.422], [-3.901, 6.464, 22.305], [-1.145, 1.617, 22.445], [-6.656, 11.225, 22.458], [-0.195, 5.329, 22.359], [-4.342, 12.56, 22.477], [-5.277, 8.861, 22.422], [-2.494, 4.003, 22.372], [1.152, 2.949, 22.446], [-1.604, 7.791, 22.306]]}, "structure_relaxed_in_r2scan": {"lattice_angstrom": [[4.614, 2.664, 0.0], [-9.227, 10.655, 0.0], [0.716, -2.807, 37.039]], "species": ["Ti", "Ti", "Al", "Ti", "Al", "Ti", "Ti", "Al", "Al", "Al", "C", "Al", "Al", "Al", "Al", "Ti", "Al", "Ti", "Ti", "Ti", "Ti", "C", "C", "C", "Si", "Si", "Si", "Si", "Si", "Si", "Si", "Si", "Si", "C", "C", "C", "C", "C", "C", "C", "C", "C", "Si", "Si", "Si", "Si", "Si", "Si", "Si", "Si", "Si", "C", "C", "C", "C", "C", "C", "C", "C", "C", "Si", "Si", "Si", "Si", "Si", "Si", "Si", "Si", "Si", "C", "C", "C", "C", "C", "C", "C", "C", "C", "Si", "Si", "Si", "Si", "Si", "Si", "Si", "Si", "Si", "C", "C", "C", "C", "C", "C", "C", "C", "C", "Si", "Si", "Si", "Si", "Si", "Si", "Si", "Si", "Si", "C", "C", "C", "C", "C", "C", "C", "C", "C", "Si", "Si", "Si", "Si", "Si", "Si", "Si", "Si", "Si", "C", "C", "C", "C", "C", "C", "C", "C", "C", "Si", "Si", "Si", "Si", "Si", "Si", "Si", "Si", "Si", "C", "C", "C", "C", "C", "C", "C", "C", "C", "Si", "Si", "Si", "Si", "Si", "Si", "Si", "Si", "Si", "C", "C", "C", "C", "C", "C", "C", "C", "C", "Ti", "Ti", "Ti", "Ti", "Ti", "Al", "Al", "Al", "Al", "Al", "Al", "Al", "Al", "Al", "Al", "Ti", "Ti", "Ti", "Ti", "Ti", "Al", "Al", "Al", "Al", "Al", "Al", "Al", "Al", "Al", "Al", "Ti", "Ti", "Ti", "Ti", "Ti", "Al", "Al", "Al", "Al", "Al", "Al", "Al", "Al", "Al", "Al", "Ti", "Ti", "Ti", "Ti", "Ti", "Al", "Al", "Al", "Al", "Al", "Al", "Al", "Al", "Al", "Al"], "cartesian_positions_angstrom": [[-5.077, 7.385, -12.832], [2.275, 5.21, -12.675], [-2.771, 8.714, -12.704], [-4.125, 11.098, -12.732], [-6.475, 9.823, -12.607], [-1.42, 6.285, -12.646], [1.43, 1.548, -12.568], [-3.712, 4.922, -12.429], [3.743, 2.862, -12.337], [-0.042, 3.89, -12.402], [-5.027, 7.357, -10.804], [-4.615, 9.309, -10.638], [-1.069, 8.212, -10.48], [1.836, 3.616, -10.498], [-8.207, 10.169, -10.459], [-6.905, 7.904, -10.515], [-1.93, 4.17, -10.46], [0.162, 5.895, -10.24], [-6.086, 11.798, -9.998], [-3.247, 6.758, -10.132], [-0.182, 1.845, -10.003], [-0.04, 3.873, -9.709], [-2.901, 8.808, -9.693], [-6.336, 9.686, -9.626], [2.997, 3.546, -7.943], [1.466, 0.871, -7.92], [-0.031, 3.65, -7.858], [-1.494, 6.206, -7.906], [-3.037, 8.89, -7.863], [-4.553, 11.543, -7.909], [-3.07, 3.563, -7.909], [-6.16, 9.021, -7.856], [-4.592, 6.185, -7.873], [-0.053, 1.806, -7.346], [-6.172, 12.409, -7.341], [-3.044, 7.104, -7.26], [-6.122, 7.166, -7.291], [0.013, 7.104, -7.199], [1.526, 4.444, -7.217], [-4.572, 9.781, -7.229], [-1.56, 4.453, -7.203], [-7.719, 9.807, -7.178], [-0.018, 1.778, -5.385], [-7.705, 9.777, -5.324], [-6.157, 12.415, -5.384], [-6.136, 7.124, -5.369], [-4.598, 9.77, -5.347], [0.003, 7.096, -5.327], [-3.064, 7.096, -5.35], [1.536, 4.436, -5.344], [-1.551, 4.44, -5.336], [1.526, 0.903, -4.735], [-6.15, 8.891, -4.718], [-4.624, 11.543, -4.717], [-4.61, 6.222, -4.722], [-3.059, 8.882, -4.73], [-3.077, 3.543, -4.702], [-1.538, 6.213, -4.706], [3.078, 3.538, -4.744], [-0.006, 3.543, -4.727], [1.538, 0.888, -2.832], [-6.152, 8.879, -2.832], [-4.614, 11.543, -2.832], [-4.614, 6.215, -2.832], [-3.076, 8.879, -2.832], [-3.076, 3.552, -2.832], [-1.538, 6.215, -2.832], [3.076, 3.552, -2.832], [0.0, 3.552, -2.832], [-6.152, 10.655, -2.209], [-4.614, 7.991, -2.209], [-3.076, 10.655, -2.209], [-3.076, 5.327, -2.209], [-1.538, 7.991, -2.209], [-1.538, 2.664, -2.209], [0.0, 5.327, -2.209], [0.0, 0.0, -2.209], [1.538, 2.664, -2.209], [-6.152, 10.655, -0.315], [-4.614, 7.991, -0.315], [-3.076, 10.655, -0.315], [-3.076, 5.327, -0.315], [-1.538, 7.991, -0.315], [-1.538, 2.664, -0.315], [0.0, 5.327, -0.315], [0.0, 0.0, -0.315], [1.538, 2.664, -0.315], [1.538, 0.888, 0.315], [-6.152, 8.879, 0.315], [-4.614, 11.543, 0.315], [-4.614, 6.215, 0.315], [-3.076, 8.879, 0.315], [-3.076, 3.552, 0.315], [-1.538, 6.215, 0.315], [3.076, 3.552, 0.315], [0.0, 3.552, 0.315], [1.538, 0.888, 2.203], [-6.152, 8.879, 2.203], [-4.614, 11.543, 2.203], [-4.614, 6.215, 2.203], [-3.076, 8.879, 2.203], [-3.076, 3.552, 2.203], [-1.538, 6.215, 2.203], [3.076, 3.552, 2.203], [0.0, 3.552, 2.203], [0.0, 1.776, 2.826], [-7.69, 9.767, 2.826], [-6.152, 12.431, 2.826], [-6.152, 7.103, 2.826], [-4.614, 9.767, 2.826], [0.0, 7.103, 2.826], [-3.076, 7.103, 2.826], [1.538, 4.44, 2.826], [-1.538, 4.44, 2.826], [0.0, 1.772, 4.721], [-7.689, 9.765, 4.724], [-6.153, 12.43, 4.724], [-6.15, 7.104, 4.722], [-4.615, 9.768, 4.722], [0.002, 7.104, 4.717], [-3.076, 7.104, 4.715], [1.539, 4.439, 4.721], [-1.538, 4.438, 4.714], [1.538, 0.884, 5.36], [-6.151, 8.88, 5.363], [-4.616, 11.544, 5.361], [-4.61, 6.217, 5.349], [-3.077, 8.881, 5.347], [-3.074, 3.552, 5.349], [-1.539, 6.214, 5.338], [3.077, 3.549, 5.361], [0.0, 3.548, 5.344], [-1.541, 6.212, 7.218], [-0.007, 3.548, 7.227], [-3.075, 8.876, 7.231], [-4.614, 11.544, 7.251], [-7.688, 11.54, 7.249], [-3.074, 3.553, 7.236], [-4.607, 6.214, 7.236], [-6.148, 8.879, 7.257], [3.075, 3.552, 7.254], [-0.004, 5.325, 7.829], [-1.535, 7.986, 7.83], [-3.082, 10.652, 7.867], [1.527, 2.658, 7.86], [-3.071, 5.327, 7.861], [-1.538, 2.665, 7.867], [-4.607, 7.99, 7.868], [-6.149, 10.66, 7.893], [0.005, -0.001, 7.887], [-0.012, 5.33, 9.71], [-1.521, 7.984, 9.713], [-3.068, 10.637, 9.759], [1.526, 2.667, 9.749], [-4.561, 7.983, 9.765], [-3.044, 5.344, 9.763], [-1.531, 2.687, 9.767], [0.012, 0.041, 9.785], [-6.113, 10.644, 9.795], [1.516, 6.206, 10.365], [-1.499, 6.238, 10.377], [-6.135, 8.859, 10.383], [0.01, 3.586, 10.399], [-3.017, 8.872, 10.386], [3.056, 3.562, 10.371], [-4.616, 6.198, 10.378], [-4.581, 11.559, 10.459], [-7.661, 11.561, 10.453], [0.251, 7.174, 11.944], [1.631, 4.57, 11.977], [-5.885, 7.251, 11.986], [-7.445, 9.614, 12.03], [3.168, 2.069, 12.014], [-0.742, 3.525, 12.351], [-2.016, 5.93, 12.348], [-3.337, 8.326, 12.364], [-4.821, 10.503, 12.381], [0.661, 1.261, 12.389], [-0.122, 5.396, 14.076], [-3.955, 6.41, 14.096], [-2.925, 10.257, 14.141], [-1.229, 1.605, 14.152], [-6.671, 11.203, 14.201], [-2.535, 4.05, 14.332], [-1.579, 7.795, 14.333], [1.165, 2.959, 14.378], [-4.394, 12.591, 14.371], [-5.257, 8.795, 14.396], [-5.734, 6.977, 16.285], [-2.048, 5.907, 16.238], [0.702, 1.113, 16.293], [-4.82, 10.692, 16.277], [1.621, 4.834, 16.282], [-7.14, 9.371, 16.293], [-3.42, 8.302, 16.258], [-0.687, 3.511, 16.248], [3.013, 2.437, 16.302], [0.259, 7.238, 16.261], [-5.272, 8.849, 18.198], [-1.587, 7.769, 18.17], [1.159, 2.966, 18.202], [-4.37, 12.556, 18.206], [-2.515, 4.038, 18.17], [-2.967, 10.181, 18.397], [-3.894, 6.439, 18.375], [-1.144, 1.628, 18.404], [-6.681, 11.231, 18.419], [-0.208, 5.366, 18.382], [-5.741, 6.984, 20.286], [-2.046, 5.897, 20.27], [0.705, 1.093, 20.329], [-4.824, 10.713, 20.321], [1.632, 4.815, 20.298], [-7.128, 9.375, 20.529], [-3.444, 8.326, 20.46], [-0.668, 3.478, 20.497], [3.012, 2.424, 20.53], [0.262, 7.228, 20.474], [-2.978, 10.19, 22.44], [-3.903, 6.46, 22.338], [-1.149, 1.614, 22.451], [-6.658, 11.223, 22.474], [-0.194, 5.334, 22.378], [-4.348, 12.556, 22.486], [-5.279, 8.86, 22.442], [-2.499, 4.008, 22.382], [1.151, 2.941, 22.449], [-1.602, 7.783, 22.336]]}}, {"contact_face": "(001)", "contact_strains_percent": [-1.7, -5.9], "area_angstrom2": 65.5, "formula": "C72Al46Si72Ti24", "electron_barrier_eV": 2.41, "hole_barrier_eV": 0.73, "interface_energy_J_per_m2": 1.51, "rough_electron_barrier_at_the_opposite_face_eV": 0.87, "k_mesh": [4, 4, 1], "largest_force_eV_per_angstrom": 0.099, "relaxation_settled": true, "thickest_mixed_layer_angstrom": 0.0, "contact_atoms": 70, "contact_atoms_over_3.6_angstrom_from_the_semiconductors": 54, "structure_from_the_learned_potential": {"lattice_angstrom": [[-3.076, 5.327, 0.0], [-7.689, -7.991, 0.0], [-4.68, -1.324, 39.247]], "species": ["Al", "Al", "Al", "Al", "Al", "Al", "Al", "Al", "Al", "Al", "Al", "Ti", "Ti", "Ti", "Ti", "Ti", "Ti", "Si", "Si", "Si", "Si", "Si", "Si", "Si", "Si", "C", "C", "C", "C", "C", "C", "C", "C", "Si", "Si", "Si", "Si", "Si", "Si", "Si", "Si", "C", "C", "C", "C", "C", "C", "C", "C", "Si", "Si", "Si", "Si", "Si", "Si", "Si", "Si", "C", "C", "C", "C", "C", "C", "C", "C", "Si", "Si", "Si", "Si", "Si", "Si", "Si", "Si", "C", "C", "C", "C", "C", "C", "C", "C", "Si", "Si", "Si", "Si", "Si", "Si", "Si", "Si", "C", "C", "C", "C", "C", "C", "C", "C", "Si", "Si", "Si", "Si", "Si", "Si", "Si", "Si", "C", "C", "C", "C", "C", "C", "C", "C", "Si", "Si", "Si", "Si", "Si", "Si", "Si", "Si", "C", "C", "C", "C", "C", "C", "C", "C", "Si", "Si", "Si", "Si", "Si", "Si", "Si", "Si", "C", "C", "C", "C", "C", "C", "C", "C", "Si", "Si", "Si", "Si", "Si", "Si", "Si", "Si", "C", "C", "C", "C", "C", "C", "C", "C", "Al", "Al", "Al", "Al", "Al", "Al", "Al", "Al", "Ti", "Ti", "Al", "Ti", "Ti", "Al", "Al", "Ti", "Ti", "Al", "Al", "Al", "Al", "Al", "Al", "Al", "Al", "Al", "Ti", "Ti", "Ti", "Ti", "Ti", "Ti", "Al", "Al", "Al", "Al", "Al", "Al", "Al", "Al", "Al", "Al", "Al", "Al", "Ti", "Ti", "Ti", "Ti", "Ti", "Ti", "Al", "Al", "Al"], "cartesian_positions_angstrom": [[-7.469, -3.123, -14.628], [-2.255, -0.428, -14.609], [-4.801, -3.082, -14.598], [-7.394, -5.756, -14.611], [-4.906, -0.508, -14.597], [-2.374, 2.174, -14.605], [-5.164, 2.196, -14.578], [-7.639, -0.435, -14.576], [-10.225, -3.099, -14.566], [-3.39, 3.464, -12.524], [-9.122, -1.602, -12.504], [-3.157, -1.816, -12.409], [-6.279, -1.779, -12.423], [-1.239, 0.884, -12.387], [-4.516, 0.914, -12.332], [-4.68, -4.443, -12.241], [-7.716, -4.448, -12.218], [-3.04, -0.0, -10.415], [-6.146, 0.003, -10.4], [-4.636, -2.644, -10.387], [-7.723, -2.637, -10.347], [-1.569, 2.661, -10.378], [-4.602, 2.672, -10.361], [-6.17, -5.348, -10.324], [-10.721, -2.679, -10.362], [-4.594, 0.884, -9.812], [-3.078, -1.773, -9.806], [-6.165, -1.762, -9.783], [-4.615, -4.429, -9.79], [-1.516, 0.879, -9.79], [-7.713, -4.43, -9.768], [-3.075, 3.551, -9.715], [-9.233, -1.776, -9.678], [-4.604, 0.887, -7.892], [-4.613, -4.434, -7.882], [-3.072, -1.772, -7.887], [-6.158, -1.77, -7.874], [-1.527, 0.887, -7.876], [-7.699, -4.434, -7.864], [-3.072, 3.553, -7.84], [-9.23, -1.772, -7.816], [-6.144, 1.778, -7.283], [-4.613, -0.888, -7.281], [-6.152, -3.547, -7.27], [-3.073, 1.767, -7.265], [-7.682, -0.876, -7.251], [-1.543, -0.886, -7.26], [-7.697, -6.207, -7.243], [-9.227, -3.551, -7.229], [-7.693, -6.211, -5.342], [-6.15, -3.548, -5.355], [-4.613, -0.886, -5.361], [-9.226, -3.552, -5.336], [-7.685, -0.881, -5.347], [-6.149, 1.779, -5.362], [-1.54, -0.885, -5.351], [-3.076, 1.772, -5.354], [-9.226, -1.772, -4.724], [-4.611, -4.434, -4.731], [-3.077, -1.774, -4.733], [-7.686, -4.436, -4.721], [-6.149, -1.773, -4.73], [-4.615, 0.888, -4.733], [-3.078, 3.549, -4.727], [-1.54, 0.889, -4.724], [-9.227, -1.776, -2.832], [-4.614, -4.44, -2.832], [-3.076, -1.776, -2.832], [-7.69, -4.44, -2.832], [-6.152, -1.776, -2.832], [-4.614, 0.888, -2.832], [-3.076, 3.552, -2.832], [-1.538, 0.888, -2.832], [-7.69, -2.664, -2.209], [-6.152, 0.0, -2.209], [-4.614, 2.664, -2.209], [-6.152, -5.327, -2.209], [-4.614, -2.664, -2.209], [-3.076, 0.0, -2.209], [-1.538, 2.664, -2.209], [0.0, 0.0, -2.209], [-7.69, -2.664, -0.315], [-6.152, 0.0, -0.315], [-4.614, 2.664, -0.315], [-6.152, -5.327, -0.315], [-4.614, -2.664, -0.315], [-3.076, 0.0, -0.315], [-1.538, 2.664, -0.315], [0.0, 0.0, -0.315], [-9.227, -1.776, 0.315], [-4.614, -4.44, 0.315], [-3.076, -1.776, 0.315], [-7.69, -4.44, 0.315], [-6.152, -1.776, 0.315], [-4.614, 0.888, 0.315], [-3.076, 3.552, 0.315], [-1.538, 0.888, 0.315], [-9.227, -1.776, 2.203], [-4.614, -4.44, 2.203], [-3.076, -1.776, 2.203], [-7.69, -4.44, 2.203], [-6.152, -1.776, 2.203], [-4.614, 0.888, 2.203], [-3.076, 3.552, 2.203], [-1.538, 0.888, 2.203], [-7.69, -6.215, 2.826], [-6.152, -3.552, 2.826], [-4.614, -0.888, 2.826], [-9.227, -3.552, 2.826], [-7.69, -0.888, 2.826], [-6.152, 1.776, 2.826], [-1.538, -0.888, 2.826], [-3.076, 1.776, 2.826], [-7.689, -6.218, 4.724], [-6.151, -3.552, 4.726], [-4.614, -0.885, 4.728], [-9.227, -3.555, 4.727], [-7.689, -0.888, 4.725], [-6.152, 1.778, 4.727], [-1.538, -0.889, 4.727], [-3.077, 1.776, 4.726], [-9.227, -1.778, 5.349], [-4.612, -4.44, 5.354], [-3.078, -1.775, 5.358], [-7.687, -4.443, 5.352], [-6.152, -1.776, 5.354], [-4.616, 0.891, 5.356], [-3.077, 3.549, 5.357], [-1.539, 0.887, 5.35], [-9.227, -1.785, 7.245], [-1.54, 0.886, 7.246], [-7.683, -4.45, 7.251], [-4.608, -4.443, 7.254], [-6.156, -1.778, 7.253], [-4.616, 0.895, 7.258], [-3.078, 3.546, 7.258], [-3.083, -1.772, 7.259], [-7.693, -7.994, 7.856], [-7.692, -2.675, 7.86], [-3.08, 0.006, 7.866], [-6.138, -5.339, 7.863], [-9.222, -5.332, 7.866], [-4.623, -2.667, 7.871], [-6.146, -0.004, 7.876], [-4.625, 2.671, 7.884], [-0.003, -0.007, 9.761], [-7.703, -2.691, 9.77], [-3.086, 0.018, 9.778], [-6.118, -5.355, 9.773], [-9.208, -5.342, 9.779], [-4.64, -2.669, 9.783], [-6.139, -0.003, 9.792], [-4.632, 2.681, 9.808], [-3.06, 3.549, 10.357], [-7.653, -4.471, 10.361], [-1.536, 0.877, 10.37], [-9.236, -1.802, 10.368], [-3.116, -1.748, 10.381], [-4.611, 0.909, 10.392], [-4.591, -4.437, 10.392], [-6.19, -1.788, 10.392], [-2.898, 3.552, 12.321], [-7.201, -4.447, 12.313], [-3.576, -1.717, 12.327], [-6.623, -1.746, 12.375], [-7.289, 0.914, 12.389], [-1.572, 0.859, 12.391], [-9.463, -1.852, 12.388], [-4.45, 1.038, 12.413], [-8.441, -0.38, 14.424], [-5.511, -0.486, 14.434], [-5.458, -3.099, 14.382], [-8.119, -3.126, 14.44], [-5.877, 2.227, 14.482], [-8.041, -5.75, 14.421], [-2.847, -0.47, 14.469], [-3.289, 4.971, 14.506], [-2.992, 2.127, 14.513], [-6.924, -1.736, 16.473], [-9.492, -4.399, 16.482], [-4.378, 0.897, 16.494], [-6.731, -4.417, 16.452], [-1.596, 0.889, 16.488], [-4.171, -1.796, 16.467], [-9.588, -1.782, 16.479], [-4.476, 3.508, 16.492], [-7.049, 0.847, 16.486], [-8.097, -3.164, 18.51], [-2.973, 2.15, 18.51], [-5.538, -0.512, 18.518], [-8.431, -0.377, 18.514], [-3.301, 4.951, 18.506], [-5.875, 2.275, 18.52], [-8.007, -5.765, 18.514], [-2.884, -0.454, 18.521], [-5.449, -3.108, 18.514], [-6.933, -1.744, 20.546], [-9.489, -4.41, 20.542], [-4.372, 0.913, 20.549], [-6.724, -4.433, 20.552], [-1.604, 0.879, 20.555], [-4.163, -1.774, 20.569], [-9.6, -1.808, 20.544], [-4.466, 3.521, 20.545], [-7.041, 0.86, 20.552], [-8.083, -3.159, 22.575], [-2.976, 2.157, 22.558], [-5.575, -0.501, 22.586], [-8.452, -0.393, 22.566], [-3.28, 4.929, 22.587], [-5.845, 2.284, 22.575], [-8.018, -5.774, 22.582], [-2.881, -0.441, 22.656], [-5.433, -3.11, 22.636]]}, "structure_relaxed_in_r2scan": {"lattice_angstrom": [[-3.076, 5.327, 0.0], [-7.689, -7.991, 0.0], [-4.577, -1.314, 39.323]], "species": ["Al", "Al", "Al", "Al", "Al", "Al", "Al", "Al", "Al", "Al", "Al", "Ti", "Ti", "Ti", "Ti", "Ti", "Ti", "Si", "Si", "Si", "Si", "Si", "Si", "Si", "Si", "C", "C", "C", "C", "C", "C", "C", "C", "Si", "Si", "Si", "Si", "Si", "Si", "Si", "Si", "C", "C", "C", "C", "C", "C", "C", "C", "Si", "Si", "Si", "Si", "Si", "Si", "Si", "Si", "C", "C", "C", "C", "C", "C", "C", "C", "Si", "Si", "Si", "Si", "Si", "Si", "Si", "Si", "C", "C", "C", "C", "C", "C", "C", "C", "Si", "Si", "Si", "Si", "Si", "Si", "Si", "Si", "C", "C", "C", "C", "C", "C", "C", "C", "Si", "Si", "Si", "Si", "Si", "Si", "Si", "Si", "C", "C", "C", "C", "C", "C", "C", "C", "Si", "Si", "Si", "Si", "Si", "Si", "Si", "Si", "C", "C", "C", "C", "C", "C", "C", "C", "Si", "Si", "Si", "Si", "Si", "Si", "Si", "Si", "C", "C", "C", "C", "C", "C", "C", "C", "Si", "Si", "Si", "Si", "Si", "Si", "Si", "Si", "C", "C", "C", "C", "C", "C", "C", "C", "Al", "Al", "Al", "Al", "Al", "Al", "Al", "Al", "Ti", "Ti", "Al", "Ti", "Ti", "Al", "Al", "Ti", "Ti", "Al", "Al", "Al", "Al", "Al", "Al", "Al", "Al", "Al", "Ti", "Ti", "Ti", "Ti", "Ti", "Ti", "Al", "Al", "Al", "Al", "Al", "Al", "Al", "Al", "Al", "Al", "Al", "Al", "Ti", "Ti", "Ti", "Ti", "Ti", "Ti", "Al", "Al", "Al"], "cartesian_positions_angstrom": [[-7.555, -3.119, -14.604], [-2.325, -0.422, -14.599], [-4.883, -3.089, -14.621], [-7.445, -5.766, -14.6], [-4.993, -0.501, -14.607], [-2.443, 2.194, -14.605], [-5.25, 2.196, -14.562], [-7.725, -0.444, -14.597], [-10.292, -3.098, -14.584], [-3.432, 3.477, -12.538], [-9.165, -1.611, -12.547], [-3.178, -1.796, -12.368], [-6.316, -1.771, -12.393], [-1.284, 0.881, -12.35], [-4.481, 0.893, -12.344], [-4.733, -4.447, -12.259], [-7.67, -4.462, -12.188], [-3.035, 0.004, -10.426], [-6.139, 0.017, -10.448], [-4.654, -2.645, -10.424], [-7.721, -2.634, -10.352], [-1.581, 2.661, -10.396], [-4.586, 2.678, -10.379], [-6.17, -5.381, -10.331], [-10.709, -2.682, -10.38], [-4.592, 0.891, -9.812], [-3.079, -1.777, -9.819], [-6.169, -1.747, -9.784], [-4.621, -4.434, -9.802], [-1.513, 0.877, -9.788], [-7.709, -4.441, -9.777], [-3.076, 3.552, -9.696], [-9.226, -1.792, -9.657], [-4.605, 0.886, -7.901], [-4.616, -4.439, -7.895], [-3.075, -1.776, -7.902], [-6.162, -1.767, -7.883], [-1.528, 0.884, -7.882], [-7.698, -4.441, -7.872], [-3.072, 3.549, -7.836], [-9.228, -1.783, -7.809], [-6.149, 1.775, -7.286], [-4.614, -0.89, -7.282], [-6.154, -3.548, -7.273], [-3.074, 1.762, -7.26], [-7.687, -0.878, -7.245], [-1.546, -0.89, -7.258], [-7.697, -6.213, -7.24], [-9.225, -3.561, -7.221], [-7.695, -6.214, -5.344], [-6.151, -3.55, -5.36], [-4.614, -0.889, -5.365], [-9.225, -3.557, -5.336], [-7.685, -0.882, -5.348], [-6.15, 1.776, -5.367], [-1.543, -0.888, -5.354], [-3.076, 1.768, -5.356], [-9.226, -1.774, -4.726], [-4.612, -4.434, -4.732], [-3.078, -1.778, -4.735], [-7.684, -4.439, -4.721], [-6.149, -1.775, -4.732], [-4.616, 0.885, -4.735], [-3.079, 3.547, -4.728], [-1.54, 0.886, -4.724], [-9.227, -1.776, -2.832], [-4.614, -4.44, -2.832], [-3.076, -1.776, -2.832], [-7.69, -4.44, -2.832], [-6.152, -1.776, -2.832], [-4.614, 0.888, -2.832], [-3.076, 3.552, -2.832], [-1.538, 0.888, -2.832], [-7.69, -2.664, -2.209], [-6.152, 0.0, -2.209], [-4.614, 2.664, -2.209], [-6.152, -5.327, -2.209], [-4.614, -2.664, -2.209], [-3.076, 0.0, -2.209], [-1.538, 2.664, -2.209], [0.0, 0.0, -2.209], [-7.69, -2.664, -0.315], [-6.152, 0.0, -0.315], [-4.614, 2.664, -0.315], [-6.152, -5.327, -0.315], [-4.614, -2.664, -0.315], [-3.076, 0.0, -0.315], [-1.538, 2.664, -0.315], [0.0, 0.0, -0.315], [-9.227, -1.776, 0.315], [-4.614, -4.44, 0.315], [-3.076, -1.776, 0.315], [-7.69, -4.44, 0.315], [-6.152, -1.776, 0.315], [-4.614, 0.888, 0.315], [-3.076, 3.552, 0.315], [-1.538, 0.888, 0.315], [-9.227, -1.776, 2.203], [-4.614, -4.44, 2.203], [-3.076, -1.776, 2.203], [-7.69, -4.44, 2.203], [-6.152, -1.776, 2.203], [-4.614, 0.888, 2.203], [-3.076, 3.552, 2.203], [-1.538, 0.888, 2.203], [-7.69, -6.215, 2.826], [-6.152, -3.552, 2.826], [-4.614, -0.888, 2.826], [-9.227, -3.552, 2.826], [-7.69, -0.888, 2.826], [-6.152, 1.776, 2.826], [-1.538, -0.888, 2.826], [-3.076, 1.776, 2.826], [-7.689, -6.217, 4.725], [-6.15, -3.552, 4.727], [-4.615, -0.886, 4.728], [-9.227, -3.555, 4.728], [-7.69, -0.888, 4.726], [-6.151, 1.778, 4.727], [-1.538, -0.888, 4.728], [-3.076, 1.776, 4.726], [-9.226, -1.778, 5.349], [-4.61, -4.439, 5.353], [-3.077, -1.774, 5.354], [-7.686, -4.442, 5.352], [-6.152, -1.775, 5.353], [-4.614, 0.891, 5.354], [-3.076, 3.55, 5.355], [-1.538, 0.889, 5.349], [-9.225, -1.781, 7.245], [-1.538, 0.891, 7.245], [-7.683, -4.446, 7.249], [-4.608, -4.441, 7.25], [-6.154, -1.777, 7.249], [-4.614, 0.896, 7.253], [-3.077, 3.552, 7.254], [-3.08, -1.768, 7.251], [-7.69, -7.988, 7.854], [-7.689, -2.672, 7.862], [-3.076, 0.009, 7.862], [-6.137, -5.334, 7.864], [-9.22, -5.327, 7.868], [-4.619, -2.663, 7.867], [-6.144, -0.002, 7.87], [-4.623, 2.674, 7.875], [-0.005, -0.003, 9.755], [-7.701, -2.687, 9.768], [-3.086, 0.021, 9.766], [-6.125, -5.354, 9.768], [-9.218, -5.338, 9.777], [-4.632, -2.665, 9.769], [-6.139, 0.0, 9.778], [-4.63, 2.681, 9.79], [-3.072, 3.554, 10.354], [-7.661, -4.472, 10.376], [-1.54, 0.879, 10.374], [-9.237, -1.8, 10.374], [-3.112, -1.745, 10.383], [-4.613, 0.907, 10.387], [-4.594, -4.434, 10.393], [-6.182, -1.788, 10.392], [-2.997, 3.57, 12.294], [-7.166, -4.418, 12.295], [-3.624, -1.742, 12.298], [-6.59, -1.715, 12.359], [-7.288, 0.884, 12.368], [-1.556, 0.889, 12.351], [-9.398, -1.852, 12.359], [-4.48, 1.02, 12.37], [-8.423, -0.367, 14.423], [-5.482, -0.478, 14.427], [-5.424, -3.088, 14.343], [-8.084, -3.096, 14.432], [-5.844, 2.232, 14.455], [-8.022, -5.724, 14.415], [-2.808, -0.465, 14.433], [-3.242, 5.002, 14.475], [-2.982, 2.126, 14.475], [-6.901, -1.714, 16.482], [-9.473, -4.38, 16.47], [-4.349, 0.913, 16.498], [-6.7, -4.398, 16.46], [-1.572, 0.903, 16.491], [-4.139, -1.787, 16.468], [-9.561, -1.771, 16.488], [-4.44, 3.519, 16.476], [-7.012, 0.856, 16.489], [-8.065, -3.156, 18.527], [-2.945, 2.16, 18.53], [-5.507, -0.504, 18.54], [-8.407, -0.357, 18.53], [-3.274, 4.973, 18.518], [-5.847, 2.293, 18.542], [-7.982, -5.749, 18.539], [-2.854, -0.44, 18.54], [-5.418, -3.094, 18.54], [-6.912, -1.726, 20.579], [-9.46, -4.388, 20.567], [-4.351, 0.931, 20.584], [-6.696, -4.422, 20.587], [-1.572, 0.893, 20.587], [-4.136, -1.759, 20.604], [-9.573, -1.797, 20.572], [-4.425, 3.526, 20.574], [-7.013, 0.864, 20.588], [-8.064, -3.15, 22.632], [-2.951, 2.169, 22.594], [-5.564, -0.488, 22.637], [-8.418, -0.373, 22.618], [-3.245, 4.95, 22.641], [-5.803, 2.296, 22.621], [-7.989, -5.763, 22.644], [-2.856, -0.429, 22.718], [-5.405, -3.091, 22.69]]}}], "notes_on_the_results": {"notes": ["the search could add or remove atoms at the chemical potentials given, as if from a reservoir, and the interface energy includes what that gained; had the two crystals been their only source, with pure elements left over, the same cells would give 1.89 J/m², or less if those elements reacted in turn"]}, "run_times": ["structure search with the learned potential PET-MAD, 3 runs (196 to 228 atoms): 628 to 992 s each on 16 vCPUs (AMD EPYC, Intel Xeon).", "r²SCAN relaxation in our DFT code, 2 runs (214 to 228 atoms): 263 to 345 s each on 16 vCPUs (AMD EPYC, Intel Xeon).", "r²SCAN single point in our DFT code (228 atoms): 911 s on 16 vCPUs (Intel Xeon).", "r²SCAN single point in our DFT code (214 atoms): 170 s on 16 vCPUs (AMD EPYC)."]}